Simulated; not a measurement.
{"formula": "LiBrF6", "space_group": "C2/m", "property": "Bader charges", "method": {"name": "r²SCAN+rVV10, with Bader's analysis of the density", "program": "our DFT code", "known_error": "In our tests on over 100 crystals, our DFT code's and VASP's mean charges of an element differed by 0.01 e in the median, and by about 0.3 e at most, in perchlorates, where our DFT code's match a calculation with all the electrons."}, "notes": ["A Bader charge is not an oxidation state: in a salt it's usually smaller, and in an alloy it also counts how the atoms share the space.", "Our own script averages the atoms' charges, and gives any maximum of the density on a bond between two like atoms of a non-metal or metalloid to those atoms.", "The remaining notes are on the crystal's structure and ground state.", "The gap of a halide in r²SCAN+rVV10 is typically 25 to 35% too narrow, by our tests."], "values": {"mean_charges_e": {"Li": 0.93, "Br": 2.43, "F": -0.56}, "mean_basin_volumes_Å3": {"Li": 3.1, "Br": 9.0, "F": 14.3}}, "structure": {"cell": {"a": 4.901, "b": 8.411, "c": 4.883, "beta": 104.02}, "sites": [["Li", "2a", 0, 0, 0], ["Br", "2d", 0, 0.5, 0.5], ["F", "4i", 0.2502, 0, 0.735], ["F", "8j", 0.2249, 0.3489, 0.7364]], "relaxed_in": "r²SCAN+rVV10", "starting_structure": "a calculated one from the Alexandria database"}, "ground_state": {"method": "r²SCAN+rVV10", "program": "our DFT code", "energy_above_hull_meV_per_atom": 58, "magnetic_order": "none"}, "notes_on_the_results": {"notes": ["The remaining notes are on the crystal's structure and ground state.", "An estimate puts this formula's other structure higher. It rests on a stored DFT result in our DFT code's r²SCAN, shifted by a fit to the scale of our DFT code's r²SCAN+rVV10. Only the shift depends on a structure that a learned potential relaxed."]}, "run_times": {"this_property": ["Our DFT code, r²SCAN+rVV10 single point with Bader charges (8 atoms, 432 k-points): 29 s on 4 vCPUs (Intel Xeon)."]}}